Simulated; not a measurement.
{"formula": "Mg5CdO6", "space_group": "C2/m", "property": "point defect", "of": {"defect": "Li on Cd's site"}, "method": {"name": "HSE06 supercell at one k-point, with the atoms held where r²SCAN left them after a search in PBEsol, and corrected for its size", "program": "VASP 6.6.1, with our DFT code for the band gap and the permittivities, and pydefect 0.10.1 for the correction", "known_error": "Only two deep acceptors' levels were checked, which were 0.06 and 0.13 eV deeper than measured; it binds localised holes less deeply than our study in r²SCAN, by up to 2 eV in the widest gaps."}, "notes": ["Charges from +1 to −1 were calculated, in a supercell of 96 atoms whose images lie 10.6 Å apart. There, at one mean-value k-point, away from Γ, VASP relaxed nine defect structures with PBEsol, and then, with r²SCAN, the best at each charge that the defect held. A relaxation stops, often at its first step in the second functional, once it is predicted to gain under 4 meV more in the first or 8 meV in the second, and that gain is counted. One that runs out of steps may have up to 50 meV left. The size correction (after Kumagai and Oba) uses a static permittivity of 12.3 to 13.0 by axis.", "Only the nearest neighbours are listed, so longer bonds may be left out.", "The remaining notes are on the crystal's structure and ground state.", "The gap in r²SCAN is typically 20 to 30% too narrow, by our tests."], "caution": "Some of these results are doubtful; see the notes after them.", "values": {"host_band_gap_eV": 4.55, "stable_charges": [0, -1], "further_charges_may_be_stable": true, "transition_levels": [{"charges": "0/-1", "above_valence_band_eV": null, "below_conduction_band_eV": null}]}, "structure": {"cell": {"a": 5.284, "b": 9.145, "c": 5.275, "beta": 109.63}, "sites": [["Mg", "2a", 0, 0, 0], ["Mg", "4g", 0, 0.3331, 0], ["Mg", "4h", 0, 0.1675, 0.5], ["Cd", "2d", 0, 0.5, 0.5], ["O", "4i", 0.2371, 0, 0.7657], ["O", "8j", 0.2373, 0.1761, 0.2434]], "relaxed_in": "r²SCAN", "starting_structure": "a calculated one from the Alexandria database"}, "ground_state": {"method": "r²SCAN", "program": "our DFT code", "energy_above_hull_meV_per_atom": 55, "magnetic_order": "none"}, "notes_on_the_results": {"notes": ["VASP then ran HSE06 on two of the defect's structures and on the perfect cell, with the atoms held. Those are the states that were stable in r²SCAN or might become so, and the hybrid hasn't tested any other charge. The valence-band top is the perfect cell's highest level, moved by r²SCAN's step from its k-point to the true top, and the gap of 4.6 eV is HSE06's by our DFT code.", "As the Fermi level rises through the gap, the defect's charge goes from 0 to −1. (0/−1) isn't settled: at a charge of 0, the study in r²SCAN, with self-interaction taken out, traps its hole, and the hybrid binds it less than that study does, and by under 0.6 eV if at all, on a structure from that study. It isn't known whether the defect can turn positive.", "Counting from the valence-band top, the study from r²SCAN's energies, in the same gap, has (0/−1) at 0.65 eV. That study's energy at a charge of 0 isn't plain r²SCAN's, whose self-interaction tends to spread a carrier. The trapped hole's energy is taken from its orbital, as calculated in the same structure without that carrier.", "At a charge of −1, it has 6 O at 2.19 to 2.26 Å, where Cd had 6 O at 2.26 to 2.28 Å.", "With self-interaction taken out, the study in r²SCAN traps a hole 0.65 eV from the valence-band top, at a charge of 0. Methods can differ by half an eV or more on such a carrier, even on one structure.", "These further numbers aren't settled. A state at a charge of 0 isn't counted, since a carrier is bound less than in r²SCAN with its self-interaction taken out. If it is counted, then by HSE06's own states, at 0 and −1, (0/−1) lies 0.06 eV inside the valence band.", "No starting structure put a second hole into the first one's distortion, so a state with two may lie lower than any here, which would deepen its level or add one.", "HSE06 often makes so wide a gap too narrow, by a few tenths of an eV or, in the widest, by over 2 eV, so levels may lie further from one edge or both than is given, and one just inside the true gap may be missed."]}, "run_times": {"this_property": ["Our DFT code, r²SCAN single point (12 atoms, 100 k-points): 6 s on 4 vCPUs (AMD EPYC).", "Our DFT code, HSE06 single point with band energies (12 atoms, 36 k-points, bands at 1 k-point): 17 s on 16 vCPUs (AMD EPYC).", "Our DFT code, r²SCAN single point with band energies (12 atoms, 180 k-points, bands at 4 k-points): 9 s on 4 vCPUs (AMD EPYC).", "Our DFT code, r²SCAN DFPT Γ-point phonons, permittivity and Born charges with their ground state (12 atoms, 100 k-points, further k-points of its own for the field's response): 24 s on 16 vCPUs (AMD EPYC).", "pydefect, finite-size charge corrections, 16 runs: 2 to 3 s each on 4 vCPUs (AMD EPYC), summing to 41 s.", "Its runs, timed or not, include those on the perfect crystal, and the semilocal search for the defect's structures."]}}